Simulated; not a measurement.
{"material": "Rh(001) on CaF₂(110) (fluorite structure)", "family": "metal films on oxides and halides", "design": {"metal": "Rh(001)", "substrate": "CaF2(110)"}, "interface": "Rh(001) on CaF₂(110) (fluorite structure)", "metal_structure": "fcc", "model": "A clean film on a clean face, at 0 K. It is strained to a common cell with at least six of its atoms to a layer, and never to a smaller one or a multiple of that, even where the two lattices match, so it usually meets the face at many different sites. The work of adhesion is the work to part them, or twice the metal's surface energy if that is less. The contact angle follows from it by the Young–Dupré equation.", "method": "r²SCAN+rVV10 with PAW at 450 eV, in the DFT code. The learned potential PET-MAD searched for the face's reconstruction and the film's placing, and DFT relaxed the lowest that it found, with the ceramic's lower half held and the film's outer layers rigid. There is no dipole correction. Each material's crystal and surface energy, and an insulator's band edges, were calculated once beforehand, and aren't among this design's timed runs.", "check_against_measurements": {"summary": "The work of adhesion was compared with published wetting, mostly read at second hand (Harding 1970, Ogino 1973, Li 1992, Gladkikh 2015, and others). Nearly all is of liquid drops, whose works were divided by 0.78, the median ratio of the liquids' measured tensions to the calculated surface energies. On 46 pairs, changes were 0.73 J/m² off, against 0.84 for predicting none, but changes of substrate alone were no better than predicting none, and Fe, Co and Ni on silica came out about 1 J/m² too low. So the least change is supported only for a change of metal. A single contact angle, fitted to all pairs, does better, at 0.60. Pairs that reacted in the laboratory were left out, though some are allowed here, such as Ti on MgO. The angle was not scored, and the height and the barrier are unchecked. Three pairs that were found later, on Y₂O₃ and BaTiO₃, were missed by 0.4 to 0.6 J/m², and leave those figures nearly as they are. Only 16 of the listed crystals were compared, so the rest are unchecked, as are films of Sb, Bi and compounds.", "properties": {"work of adhesion": {"bar": "missed, with an error in a change of 0.73 J/m² where at most 0.45 was allowed, and 73% of signs right where 80% were needed", "least_change_taken_as_resolved": "0.8 J/m²"}}, "failed": {"a work of adhesion's change between two substrates": "an error in a change of 0.68 J/m², against a bar of 0.45 and 0.60 for predicting no change"}}, "work_of_adhesion_J_per_m2": 0.71, "work_to_part_J_per_m2": 0.71, "work_to_part_before_sides_relax_J_per_m2": 0.77, "work_to_part_by_PET_MAD_J_per_m2": 0.45, "given_back_as_sides_relax_J_per_m2": {"film": 0.04, "ceramic": 0.02}, "contact_angle_degrees": 140, "metal_surface_energy_J_per_m2": 3.08, "ceramic_surface_energy_mean_of_both_faces_J_per_m2": 0.86, "first_layer_above_highest_ceramic_atom_angstrom": 2.51, "first_layer_to_nearest_ceramic_atom": {"Rh–F": {"least_angstrom": 2.53, "mean_angstrom": 2.77, "film_atoms": 6, "film_atoms_near_the_least": 4, "near_means_within_angstrom": 0.35}, "Rh–Ca": {"least_angstrom": 3.05, "mean_angstrom": 3.17, "film_atoms": 6, "film_atoms_near_the_least": 6, "near_means_within_angstrom": 0.35}}, "in_the_top_angstrom_of_a_cell_of_the_bare_face": "2 F and 1 Ca", "area_angstrom2": 41.5, "film_principal_strains": [0.011, -0.0468], "angle_as_laid_between_film_shortest_in_plane_bond_and_face_shortest_repeat_degrees": 0.0, "k_mesh": [5, 3, 1], "electron_barrier_with_HSE06_edges_eV": 4.48, "ceramic_HSE06_gap_on_its_mesh_eV": 9.53, "barrier_range_over_the_middle_atoms_eV": 0.18, "barrier_definition": "The bulk's HSE06 conduction edge, lined up on the electrostatic potential at the slab's middle atoms, less the slab's r²SCAN+rVV10 Fermi level. The range is the span of those atoms' line-ups. That span is between single sites of a thin, relaxed slab, and isn't the mean's error. In 173 test designs the innermost atoms alone moved the mean by at most about 0.25 eV.", "bulk_HSE06_and_r2SCAN_edges_seconds_on_16_CPUs": 4, "structure_relaxed_by_PET_MAD": {"cell_angstrom": [[0.0, 5.416, 0.0], [-7.66, 0.0, 0.0], [0.0, 0.0, 26.985]], "elements": ["F", "F", "F", "F", "Ca", "Ca", "F", "F", "F", "F", "Ca", "Ca", "F", "F", "F", "F", "Ca", "Ca", "F", "F", "F", "F", "Ca", "Ca", "F", "F", "F", "F", "Ca", "Ca", "Rh", "Rh", "Rh", "Rh", "Rh", "Rh", "Rh", "Rh", "Rh", "Rh", "Rh", "Rh", "Rh", "Rh", "Rh", "Rh", "Rh", "Rh", "Rh", "Rh", "Rh", "Rh", "Rh", "Rh"], "positions_angstrom": [[-1.915, 4.127, 5.501], [-5.745, 4.127, 5.501], [-1.915, 1.294, 5.5], [-5.745, 1.294, 5.5], [-3.83, 0.002, 5.657], [-0.0, 0.002, 5.657], [-3.83, 1.362, 7.443], [-0.0, 1.362, 7.443], [-3.83, 4.058, 7.443], [-0.0, 4.058, 7.443], [-1.915, 2.71, 7.361], [-5.745, 2.71, 7.361], [-1.915, 4.062, 9.341], [-5.745, 4.062, 9.341], [-1.915, 1.354, 9.341], [-5.745, 1.354, 9.341], [-3.83, 0.0, 9.342], [0.0, 0.0, 9.342], [-3.832, 1.366, 11.264], [0.001, 1.362, 11.307], [-3.83, 4.051, 11.265], [-0.002, 4.061, 11.3], [-1.918, 2.711, 11.288], [-5.744, 2.712, 11.287], [-1.945, 4.093, 13.268], [-5.714, 4.094, 13.264], [-1.954, 1.328, 13.278], [-5.706, 1.329, 13.286], [-3.83, 0.004, 13.069], [-0.001, 0.002, 13.122], [-5.131, 4.064, 15.705], [-2.526, 4.068, 15.708], [-7.66, 4.07, 15.889], [-5.131, 6.786, 15.702], [-2.528, 6.791, 15.705], [-7.66, 6.797, 15.888], [-6.372, 5.433, 17.68], [-3.835, 5.44, 17.598], [-1.296, 5.433, 17.681], [-6.372, 2.724, 17.701], [-3.835, 2.73, 17.598], [-1.297, 2.725, 17.702], [-5.111, 4.08, 19.591], [-2.558, 4.08, 19.591], [-7.665, 4.08, 19.591], [-5.111, 6.789, 19.591], [-2.558, 6.789, 19.591], [-7.665, 6.789, 19.591], [-6.388, 5.434, 21.485], [-3.835, 5.434, 21.485], [-1.282, 5.434, 21.485], [-6.388, 2.726, 21.485], [-3.835, 2.726, 21.485], [-1.282, 2.726, 21.485]]}, "structure_relaxed_by_DFT": {"cell_angstrom": [[0.0, 5.416, 0.0], [-7.66, 0.0, 0.0], [0.0, 0.0, 26.985]], "elements": ["F", "F", "F", "F", "Ca", "Ca", "F", "F", "F", "F", "Ca", "Ca", "F", "F", "F", "F", "Ca", "Ca", "F", "F", "F", "F", "Ca", "Ca", "F", "F", "F", "F", "Ca", "Ca", "Rh", "Rh", "Rh", "Rh", "Rh", "Rh", "Rh", "Rh", "Rh", "Rh", "Rh", "Rh", "Rh", "Rh", "Rh", "Rh", "Rh", "Rh", "Rh", "Rh", "Rh", "Rh", "Rh", "Rh"], "positions_angstrom": [[-1.915, 4.127, 5.501], [-5.745, 4.127, 5.501], [-1.915, 1.294, 5.5], [-5.745, 1.294, 5.5], [-3.83, 0.002, 5.657], [-0.0, 0.002, 5.657], [-3.83, 1.362, 7.443], [-0.0, 1.362, 7.443], [-3.83, 4.058, 7.443], [-0.0, 4.058, 7.443], [-1.915, 2.71, 7.361], [-5.745, 2.71, 7.361], [-1.915, 4.062, 9.341], [-5.745, 4.062, 9.341], [-1.915, 1.354, 9.341], [-5.745, 1.354, 9.341], [-3.83, 0.0, 9.342], [0.0, 0.0, 9.342], [-3.83, 1.367, 11.228], [0.0, 1.363, 11.259], [-3.83, 4.052, 11.229], [-0.0, 4.056, 11.259], [-1.918, 2.709, 11.296], [-5.742, 2.71, 11.296], [-1.947, 4.101, 13.199], [-5.713, 4.102, 13.198], [-1.948, 1.323, 13.199], [-5.712, 1.324, 13.2], [-3.83, 0.003, 13.03], [-0.0, 0.003, 13.069], [-5.124, 4.069, 15.664], [-2.539, 4.066, 15.663], [-7.661, 4.068, 15.803], [-5.124, 6.796, 15.661], [-2.54, 6.793, 15.662], [-7.661, 6.782, 15.802], [-6.374, 5.427, 17.609], [-3.832, 5.426, 17.55], [-1.289, 5.427, 17.609], [-6.375, 2.718, 17.629], [-3.832, 2.718, 17.552], [-1.288, 2.718, 17.629], [-5.108, 4.073, 19.531], [-2.555, 4.073, 19.531], [-7.662, 4.073, 19.531], [-5.108, 6.781, 19.531], [-2.555, 6.781, 19.531], [-7.662, 6.781, 19.531], [-6.385, 5.427, 21.425], [-3.832, 5.427, 21.425], [-1.278, 5.427, 21.425], [-6.385, 2.719, 21.425], [-3.832, 2.719, 21.425], [-1.278, 2.719, 21.425]]}, "run_times": ["search of a film's placings with PET-MAD (54 atoms): 56 s on 16 vCPUs (AMD EPYC).", "r²SCAN+rVV10 relaxation of a slab, 5 runs (24 to 54 atoms): 38 to 123 s each on 16 vCPUs (AMD EPYC, Intel Xeon).", "r²SCAN+rVV10 levels of a slab (54 atoms): 43 s on 16 vCPUs (Intel Xeon)."]}